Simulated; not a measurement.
{"formula": "FeGaF6", "space_group": "R-3", "property": "surface energy and band edges", "of": {"face": "(1 0 -1 4)", "termination": "2 F, with FeGaF2 at 1.01 Å beneath it as cut"}, "method": {"name": "r²SCAN+U (U = 2.5 eV on Fe) on a slab, with HSE06 for the band edges that are marked so", "program": "dft", "known_error": "Magnets with a gap are untested, and on ten faces of other crystals ionisation energies were on average 0.8 eV too low in r²SCAN and 0.4 eV off in HSE06, and up to 1.7 and 1.1 too low. No slab in those tests had a U."}, "notes": ["The slab was started in the crystal's magnetic order, and no other was tried at the face.", "The band edges are the crystal's own, and leave out the face's states in the gap.", "The moments are sizes, for each element's outermost atoms, however deep those lie. Each is within a sphere whose radius is about 0.4 of its atom's shortest bond, so a change in that bond at the face changes the value by that alone.", "The cut breaks 5.5 Fe–F (1.94 Å) and 5.5 Ga–F (1.89 Å) bonds per nm², for the two new faces together.", "With a U, the d or f electrons at a face may have several states, and no other was sought.", "The slab is bare and stoichiometric. A learned potential (PET-OMat) chose its cut and starting positions, from which r²SCAN+U relaxed it, with its middle held. A reconstruction may have been missed.", "The remaining notes are on the crystal's structure and ground state.", "In our tests on five chlorides and bromides, the gap in r²SCAN with a U was up to 1.5 eV too narrow. We have tested no fluoride, whose gap may be several eV too narrow.", "r²SCAN+U can choose the wrong magnetic order, or give one to a crystal that really has none."], "values": {"surface_energy_J_per_m2": 0.87, "ionisation_energy_eV": 11.4, "electron_affinity_eV": 7.48, "ionisation_energy_hse06_eV": 12.41, "electron_affinity_hse06_eV": 7.18, "gap_at_face_eV": 2.86, "filled_surface_states_above_valence_top_eV": 1.06, "tensile_surface_stress_averaged_over_directions_N_per_m": -0.2, "outer_atoms_move_out_from_slab_middle_A": {"F": {"least": 0.36, "greatest": 0.49}}, "moment_within_spheres_of_topmost_atoms_μB": {"Fe": 3.84}, "their_moment_within_spheres_in_the_crystal_μB": {"Fe": 4.12}}, "structure": {"cell": {"a": 5.016, "c": 13.287}, "sites": [["Fe", "3a", 0, 0, 0], ["Ga", "3b", 0, 0, 0.5], ["F", "18f", 0.005, 0.3865, 0.2489]], "relaxed_in": "r²SCAN+U (U = 2.5 eV on Fe)", "starting_structure": "a calculated one from the Alexandria database", "slab": {"atoms": 48, "thickness_A": 15.8, "surface_cell": {"a": 5.02, "b": 7.29, "gamma": 90.0}}}, "ground_state": {"method": "r²SCAN+U", "program": "dft", "energy_above_hull_meV_per_atom": 7, "magnetic_order": "antiferromagnetic"}, "run_times": {"this_property": ["The learned potential PET-OMat, first guess at the structure, which DFT may not use (16 atoms): 9 s on 4 vCPUs (Intel Xeon).", "The learned potential PET-OMat, screening and relaxations of candidate slabs, 4 runs: from 62 s (at most 96 atoms, 1 face) to 11 min (at most 96 atoms, 12 faces) on 16 vCPUs, summing to 20 min.", "r²SCAN+U relaxation in a fixed cell, 6 runs (spin-polarised, cell with vacuum): from 29 s (32 atoms, 12 k-points, 7 steps) to 88 s (64 atoms, 12 k-points, 5 steps) on 16 vCPUs (AMD EPYC), summing to 5.7 min.", "r²SCAN+U single point, 12 runs (spin-polarised): from 6 s (16 atoms, 60 k-points) to 45 s (48 atoms, 12 k-points, cell with vacuum) on 16 vCPUs (AMD EPYC), summing to 4.5 min.", "r²SCAN+U single point with band energies, 3 runs (spin-polarised, cell with vacuum): from 74 s (48 atoms, 16 k-points, bands at 38 k-points) to 1.9 min (64 atoms, 12 k-points, bands at 29 k-points) on 16 vCPUs (AMD EPYC), summing to 4.5 min.", "r²SCAN+U single point with band energies, 2 runs (16 atoms, bands at 1 k-point, spin-polarised): 11 s (24 k-points) and 14 s (32 k-points) on 4 vCPUs (Intel Xeon).", "HSE06 single point with band energies (16 atoms, 24 k-points, bands at 2 k-points, spin-polarised): 25 s on 16 vCPUs (AMD EPYC).", "HSE06 single point, 3 runs (spin-polarised, cell with vacuum): from 73 s (32 atoms, 9 k-points) to 2.1 min (48 atoms, 6 k-points) on 16 vCPUs (AMD EPYC), summing to 4.7 min.", "Together these used 11 vCPU-hours.", "These runs were for 3 cuts of its faces together."]}}